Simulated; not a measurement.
{"formula": "Cs2TeO4", "space_group": "Pnma", "property": "orbital make-up of the electronic states", "method": {"name": "r²SCAN, with Löwdin's projections of the states", "program": "our DFT code", "known_error": "In our tests on 61 crystals, our DFT code and VASP agreed within 0.05 eV on a centre and 1 point on a share nine times in ten, but another choice of orbitals often changes a share by 10 to 60% of itself, and typically moves a centre by 0.1 eV, or by 0.3 for an early metal's d and 0.7 for a metal's p."}, "notes": ["Our DFT code projects the states on free atoms' orbitals, made orthogonal by Löwdin's method, and our own script averages over energy, so counts and shares are approximate.", "A shell's centre is the mean energy of the middle 80% of its filled states, over all its element's atoms, and its marks are the means around their 10% and 90% points. Its count includes its share of the bonds, so a formally empty shell has one too.", "What a shell has below the lowest energy that is counted, as in the 2s bands of N, O and F, is left out, so its count can be short.", "Energies are from the valence-band top, and states are counted down to −12 eV, or −17 for Cs 5p and Te 5s. A shell may have gaps between its marks, so its centre is a mean and needn't be a level. Weight in a distant band can pull a mark far out, and the centre too.", "The shares of the highest filled and the lowest empty state are means over any states that are degenerate with them. Those within 0.3 eV can differ, since a flatter band nearby can outweigh that state.", "The empty d shell of Cs isn't projected on, so the other atoms' shares take in part of that weight.", "These states are calculated without spin–orbit coupling, which would split Cs 5p and Te 5p.", "The remaining notes are on the crystal's structure and ground state.", "The gap in r²SCAN is typically 20 to 30% too narrow, by our tests."], "caution": "Some of these results are doubtful; see the notes after them.", "structure": {"cell": {"a": 8.554, "b": 6.673, "c": 11.719}, "sites": [["Cs", "4c", 0.0028, 0.25, 0.2121], ["Cs", "4c", 0.3317, 0.25, 0.9169], ["Te", "4c", 0.2799, 0.25, 0.5791], ["O", "4c", 0.1946, 0.25, 0.4361], ["O", "4c", 0.4924, 0.25, 0.5733], ["O", "8d", 0.2099, 0.0271, 0.6534]], "relaxed_in": "r²SCAN", "starting_structure": "a calculated one from the Materials Project"}, "values": {"filled_shells": {"Cs 5p": {"electrons_per_atom": 5.9, "centre_eV": -5.75, "lower_mark_eV": -6.2, "upper_mark_eV": -4.9}, "Te 5s": {"electrons_per_atom": 0.7, "centre_eV": -7.6, "lower_mark_eV": -7.7, "upper_mark_eV": -6.7}, "Te 5p": {"electrons_per_atom": 1.4, "centre_eV": -3.33, "lower_mark_eV": -4.2, "upper_mark_eV": -2.7}, "O 2p": {"electrons_per_atom": 5.0, "centre_eV": -1.09, "lower_mark_eV": -4.1, "upper_mark_eV": -0.1}}, "shares_within_0.3_eV_of_the_valence_band_top_percent": {"O 2p": 97, "the rest": 3}, "shares_within_0.3_eV_of_the_conduction_band_bottom_percent": {"O 2p": 35, "Te 5s": 17, "the rest": 49}, "shares_of_the_highest_filled_state_percent": {"O 2p": 98, "the rest": 2}, "shares_of_the_lowest_empty_state_percent": {"O 2p": 31, "Te 5s": 14, "the rest": 55}}, "ground_state": {"method": "r²SCAN", "program": "our DFT code", "energy_above_hull_meV_per_atom": 0, "magnetic_order": "none"}, "notes_on_the_results": {"notes": ["The highest energy at which Cs 5p holds most of the states is −5.20 eV, and the next band begins 1.65 eV above that.", "The rest of the states lies in shells that aren't named, such as most elements' outer s, or in no orbital, as between the atoms. At the conduction-band bottom it is so large that the named shells are a poor description. Most metals' empty p shells aren't projected on, so their neighbours' counts and shares take in part of that weight.", "The remaining notes are on the crystal's structure and ground state.", "Only estimates put some other structures of this formula higher, so one may still be lower. They rest partly on a stored DFT result in our DFT code's r²SCAN+rVV10, shifted by a fit to the scale of our DFT code's r²SCAN, and partly on a structure that a learned potential relaxed, and DFT didn't."]}, "run_times": {"this_property": ["Our DFT code, r²SCAN single point with density of states (28 atoms, 36 k-points, 315-point k-mesh for the density of states): 70 s on 16 vCPUs (AMD EPYC)."]}}